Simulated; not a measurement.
{"formula": "V7Ga3", "space_group": "C2/m", "property": "Bader charges", "method": {"name": "r²SCAN, with Bader's analysis of the density", "program": "our DFT code", "known_error": "In our tests on over 100 crystals, our DFT code's and VASP's mean charges of an element differed by 0.01 e in the median, and by about 0.3 e at most, in perchlorates, where our DFT code's match a calculation with all the electrons."}, "notes": ["Sites are numbered by element in the order of the structure's list, and are given only where an element's atoms differ by 0.05 e or more.", "A Bader charge is not an oxidation state: in a salt it's usually smaller, and in an alloy it also counts how the atoms share the space.", "Our own script averages the atoms' charges, and gives any maximum of the density on a bond between two like atoms of a non-metal or metalloid to those atoms.", "Electrons between the atoms, as in an electride, count as an atom's unless the density has a maximum there.", "The remaining notes are on the crystal's structure and ground state.", "r²SCAN can give a metal moments that are too large, or that the real one lacks, and can choose the wrong order.", "r²SCAN's large moments on V made several metals' volumes over 5% too large in our tests."], "structure": {"cell": {"a": 13.172, "b": 4.225, "c": 5.285, "beta": 107.92}, "sites": [["V", "2a", 0, 0, 0], ["V", "4i", 0.1991, 0, 0.781], ["V", "4i", 0.3978, 0, 0.1086], ["V", "4i", 0.4005, 0, 0.6134], ["Ga", "2c", 0, 0, 0.5], ["Ga", "4i", 0.1999, 0, 0.2686]], "relaxed_in": "r²SCAN", "starting_structure": "a calculated one from the Alexandria database"}, "values": {"mean_charges_e": {"V": 0.42, "Ga": -0.99}, "charges_of_unlike_sites_e": {"V1": 0.47, "V2": 0.52, "V3": 0.24, "V4": 0.48}, "mean_basin_volumes_Å3": {"V": 12.6, "Ga": 17.3}}, "ground_state": {"method": "r²SCAN", "program": "our DFT code", "energy_above_hull_meV_per_atom": 21, "magnetic_order": "antiferromagnetic"}, "run_times": {"this_property": ["Our DFT code, r²SCAN single point with Bader charges (20 atoms, 400 k-points, spin-polarised): 95 s on 16 vCPUs (AMD EPYC)."]}}